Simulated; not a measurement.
{"formula": "SbO(AsO4)", "space_group": "P2_12_12_1", "property": "point defect", "of": {"defect": "Fe on Sb's site"}, "method": {"name": "r²SCAN supercell at one k-point, searched from several starting structures in PBEsol, relaxed in VASP, given its energies by single points in our DFT code, corrected for its size, and set against HSE06's band edges", "program": "VASP 6.6.1 for the supercells' structures, with our DFT code for their energies, our DFT code for the band edges and the permittivity, and pydefect 0.10.1 for the correction", "known_error": "Twenty-nine levels of Ti to Cu, nearly all in tetrahedral semiconductors, were 0.2 eV from measured ones on average, but both in gaps of over 3.5 eV were 0.8 too high; formation energies were 0.5 eV off for Schottky and Frenkel pairs, nearly all in halides, and a like calculation of neutral oxygen vacancies was 0.8 eV off. All those tests but the oxygen vacancies' had VASP's energies for the supercells, and not our DFT code's. The cells weren't relaxed again in our DFT code, which would usually change the energies only slightly. A capture's relaxation and emission peak are more sensitive to that."}, "notes": ["Charges from +3 to −3 were calculated, in a supercell of 56 atoms whose images lie 9.8 Å apart. There, at one mean-value k-point, away from Γ, VASP relaxed 32 defect structures with PBEsol, and then, with r²SCAN, the best at each charge that the defect held. A relaxation stops, often at its first step in the second functional, once it is predicted to gain under 4 meV more in the first or 8 meV in the second, and that gain is counted. One that runs out of steps may have up to 50 meV left. The size correction (after Kumagai and Oba) uses a static permittivity of 6.5 to 8.4 by axis.", "O₂ is taken as no richer than at 1000 K and 1 bar, and all else is at 0 K.", "The remaining notes are on the crystal's structure and ground state.", "The gap in r²SCAN is typically 20 to 30% too narrow, by our tests."], "caution": "Some of these results are doubtful; see the notes after them.", "structure": {"cell": {"a": 4.923, "b": 8.789, "c": 9.215}, "sites": [["Sb", "4a", 0.1171, 0.152, 0.3972], ["As", "4a", 0.1069, 0.5291, 0.7879], ["O", "4a", 0.0503, 0.5011, 0.9675], ["O", "4a", 0.0797, 0.8243, 0.0283], ["O", "4a", 0.1778, 0.6123, 0.2454], ["O", "4a", 0.1869, 0.0201, 0.8061], ["O", "4a", 0.2226, 0.706, 0.7494]], "relaxed_in": "r²SCAN", "starting_structure": "a calculated one from the Materials Project"}, "values": {"host_band_gap_eV": 3.97, "stable_charges": [1, 0, -1, -2], "transition_levels": [{"charges": "+1/0", "above_valence_band_eV": 0.87, "below_conduction_band_eV": 3.1}, {"charges": "0/-1", "above_valence_band_eV": 2.43, "below_conduction_band_eV": 1.54}, {"charges": "-1/-2", "above_valence_band_eV": 3.27, "below_conduction_band_eV": 0.7}], "formation_energy_with_fermi_level_at_valence_band_top_eV": {"+1": 1.48, "0": 2.35, "-1": 4.78, "-2": 8.05}, "formation_energy_with_fermi_level_in_mid_gap_eV": 2.35, "growth_for_these_energies": {"favours_the_defect": "most", "chemical_potentials_from_elements_at_0_K_eV": {"Fe": -2.69, "Sb": -2.55}, "in_equilibrium_with": ["O₂ gas at 1000 K and 1 bar", "solid FeAsO₄ from the Materials Project"]}, "unpaired_electrons": {"+1": 4, "0": 3, "-1": null, "-2": 5}, "capture_of_a_carrier": {"charge_before": -1, "captures": "hole", "zero_phonon_line_eV": 2.43, "relaxation_energy_eV": 0.79, "mean_phonon_energy_meV": 82, "huang_rhys_factor": 9.6, "classical_barrier_to_nonradiative_capture_eV": 0.86, "emission_peak_if_radiative_eV": 1.65, "emission_width_at_300_K_eV": 0.62}}, "ground_state": {"method": "r²SCAN", "program": "our DFT code", "energy_above_hull_meV_per_atom": 0, "magnetic_order": "none"}, "notes_on_the_results": {"notes": ["Aligned by the mean electrostatic potential, HSE06's valence-band top lies 0.89 eV below r²SCAN's, and its conduction-band bottom 0.34 eV above r²SCAN's, whose gap is 2.74 eV with the supercell's settings. These values leave out spin–orbit coupling, which hardly changes the ground state's gap. Unless it is said below, a deep level stays put while those edges move, so its depth changes by that edge's shift.", "The formation energies and levels are from single points in our DFT code with r²SCAN, at the same k-point, on the structures that VASP relaxed: the perfect cell's and the defect's at charges of +3, +1, 0, −1, −2 and −3. The elements' energies are our DFT code's too, as the chemical potentials are. The structures, the spins, the orbitals that decide which states count and the relaxation that follows a capture are VASP's. So are r²SCAN's own gap and band edges above, and the energy by which the perfect crystal traps a carrier, which therefore compares only roughly with the energies here.", "At a charge of −2, with five unpaired electrons and 86% of the atoms' spin on one Fe, it has 6 O at 1.90 to 2.03 Å, where Sb had 6 O at 1.92 to 2.01 Å. At a charge of −1, with four unpaired electrons and 87% of the atoms' spin on one Fe, it has 6 O at 1.78 to 2.04 Å, where Sb had 6 O at 1.92 to 2.01 Å. At a charge of 0, with three unpaired electrons and 83% of the atoms' spin on one Fe, it has 6 O at 1.75 to 1.94 Å, where Sb had 6 O at 1.92 to 2.01 Å. At a charge of +1, with four unpaired electrons and 62% of the atoms' spin on one Fe, it has 6 O at 1.75 to 1.91 Å, where Sb had 6 O at 1.92 to 2.01 Å.", "At a charge of −1 the defect can capture a hole from the valence-band top, which frees 2.43 eV. The atoms then move, by 1.8 amu^½ Å in mass-weighted distance, and give 0.79 eV to phonons, so the emission peaks at 1.65 eV. Of that relaxation, 0.33 eV is the correction for the cell's size, mostly for the ions' polarisation beyond it. The motion and its forces are only those within the cell. By the forces that set off that motion, the phonons' mean energy is 82 meV, and so the Huang–Rhys factor is 9.6. That makes the band 0.60 eV wide at half its height in the cold, and 0.62 eV at 300 K. The two states' parabolas cross 0.86 eV up, which is the classical barrier to capture without light. Any error in HSE06's gap passes into these energies. Stiff modes rule the phonons' mean energy, so the Huang–Rhys factor is a lower bound. This isn't the light of a transition within Fe's own d or f shells, which wasn't calculated. The hole is taken from its band's edge, though by this method it first traps itself in this crystal, by 0.86 eV, which would lower the zero-phonon line by as much. In our tests in GaN, this method's emission peaks were 0.15 to 0.9 eV too low.", "Where Fe has a partly filled d or f shell, its levels are less sure, since r²SCAN misplaces such a shell. The spin isn't settled, since with two unpaired electrons the charge of −1 lies only about 0.08 eV higher than with four.", "With the Fermi level at the valence-band top, the formation energy is 4.09 eV at a charge of +3 and 14.65 eV at −3. By these runs those charges are never stable, and in a larger cell the defect may not keep them.", "The level (+1/0) lies inside r²SCAN's own valence band, and would leave the gap if it moved with that edge to HSE06's. By this method, the last hole at a charge of +1 is bound hardly more deeply, if at all, than one that traps itself in the perfect crystal, which gains 0.86 eV with its self-interaction avoided. So it may belong or pass to the host, and that charge may not be stable. Only the nearest neighbours are listed, so longer bonds may be left out. HSE06 often makes so wide a gap too narrow, by a few tenths of an eV or, in the widest, by over 2 eV, so levels may lie further from one edge or both than is given, and one just inside the true gap may be missed. The edges' error also passes into the formation energies of charged states, and of those with a shallow or localised carrier.", "The remaining notes are on the crystal's structure and ground state.", "Only estimates put some other structures of this formula higher, so one may still be lower. They rest partly on a stored DFT result in our DFT code's r²SCAN+rVV10, shifted by a fit to the scale of our DFT code's r²SCAN, and partly on a structure that a learned potential relaxed, and DFT didn't."]}, "run_times": {"this_property": ["Our DFT code, r²SCAN single point, 8 runs: from 12 s (56 atoms, 1 k-point) to 81 s (56 atoms, 1 k-point, spin-polarised, charged cell) on 4 vCPUs, summing to 5.4 min.", "Our DFT code, HSE06 single point with band energies (28 atoms, 45 k-points, bands at 1 k-point): 3.5 min on 16 vCPUs (AMD EPYC).", "Our DFT code, r²SCAN single point with band energies (28 atoms, 54 k-points, bands at 4 k-points): 37 s on 4 vCPUs (AMD EPYC).", "Our DFT code, r²SCAN DFPT Γ-point phonons, permittivity and Born charges with their ground state (28 atoms, 54 k-points, further k-points of its own for the field's response): 2.5 min on 16 vCPUs (AMD EPYC).", "pydefect, finite-size charge corrections, 40 runs: 2 to 4 s each on 4 vCPUs (AMD EPYC), summing to 1.9 min.", "Its runs, timed or not, include those on the perfect crystal, and any on an element, but not those behind its hull of competing phases."]}}